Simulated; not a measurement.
{"formula": "Li2AuVO2", "space_group": "P-3m1", "property": "orbital make-up of the electronic states", "method": {"name": "r²SCAN, with Löwdin's projections of the states", "program": "our DFT code", "known_error": "In our tests on 61 crystals, our DFT code and VASP agreed within 0.05 eV on a centre and 1 point on a share nine times in ten, but another choice of orbitals often changes a share by 10 to 60% of itself, and typically moves a centre by 0.1 eV, or by 0.3 for an early metal's d and 0.7 for a metal's p."}, "notes": ["Our DFT code projects the states on free atoms' orbitals, made orthogonal by Löwdin's method, and our own script averages over energy, so counts and shares are approximate.", "A shell's centre is the mean energy of the middle 80% of its filled states, over all its element's atoms, and its marks are the means around their 10% and 90% points. Its count includes its share of the bonds, so a formally empty shell has one too.", "What a shell has below the lowest energy that is counted, as in the 2s bands of N, O and F, is left out, so its count can be short.", "Energies are from the Fermi level, and states are counted down to −12 eV. A shell may have gaps between its marks, so its centre is a mean and needn't be a level. Weight in a distant band can pull a mark far out, and the centre too.", "Densities of states are of both spins, and are converged to about 5%, except beside narrow peaks and in dips. Those at the Fermi level are averaged over about 0.1 eV, so beside a steep edge they take in its tail.", "The rest of the states lies in shells that aren't named, such as most elements' outer s, or in no orbital, as between the atoms. Most metals' empty p shells aren't projected on, so their neighbours' counts and shares take in part of that weight.", "These states are calculated without spin–orbit coupling, which would split Au 5d.", "The remaining notes are on the crystal's structure and ground state.", "Without a U, r²SCAN can turn an insulating oxide or halide with moments into a metal.", "r²SCAN can give a metal moments that are too large, or that the real one lacks, and can choose the wrong order."], "caution": "The crystal's structure or ground state is in some doubt; see the notes after the results.", "structure": {"cell": {"a": 2.881, "c": 18.426}, "sites": [["Li", "1a", 0, 0, 0], ["Li", "1b", 0, 0, 0.5], ["Li", "2d", "1/3", "2/3", 0.245], ["Au", "2d", "1/3", "2/3", 0.8844], ["V", "2d", "1/3", "2/3", 0.6318], ["O", "2c", 0, 0, 0.3026], ["O", "2d", "1/3", "2/3", 0.4297]], "relaxed_in": "r²SCAN", "starting_structure": "a calculated one, made by putting other elements into a structure from the Materials Project or the Crystallography Open Database and relaxing it with the learned potential PET-OMat"}, "values": {"filled_shells": {"Au 5d": {"electrons_per_atom": 9.8, "centre_eV": -4.71, "lower_mark_eV": -6.2, "upper_mark_eV": -3.2}, "V 3d": {"electrons_per_atom": 3.3, "centre_eV": -2.88, "lower_mark_eV": -6.8, "upper_mark_eV": -0.4}, "O 2p": {"electrons_per_atom": 5.1, "centre_eV": -5.49, "lower_mark_eV": -7.0, "upper_mark_eV": -3.8}}, "states_at_the_fermi_level_per_eV_per_atom": 0.34, "mean_states_per_eV_per_atom_in_ranges_from_the_fermi_level": {"−1.5 to 0 eV": 0.32, "−0.3 to 0 eV": 0.18, "0 to 0.3 eV": 0.3, "0 to 1.5 eV": 0.22}, "shares_at_the_fermi_level_percent": {"V 3d": 62, "O 2p": 12, "Au 5d": 4, "the rest": 22}, "states_at_the_fermi_level_per_eV_per_atom_of_its_element": {"Au 5d": 0.081, "V 3d": 1.25, "O 2p": 0.12}}, "ground_state": {"method": "r²SCAN", "program": "our DFT code", "energy_above_hull_meV_per_atom": 60, "magnetic_order": "antiferromagnetic"}, "notes_on_the_results": {"notes": ["Within 1.5 eV of the Fermi level the density of states, per eV and atom and averaged over about 0.1 eV, is highest (0.66) at −0.70 eV. It stays above half of that from −0.97 to −0.38 eV. Within 1.5 eV of the Fermi level it is lowest (0.063) at the lower end of that range.", "The remaining notes are on the crystal's structure and ground state.", "In its magnetic order, a distortion strains the crystal by up to 0.8% and shifts atoms by up to 0.06 Å, which is averaged out in the structure that is given."]}, "run_times": {"this_property": ["Our DFT code, r²SCAN single point with density of states (24 atoms, 1,008 k-points, 6,877-point k-mesh for the density of states, spin-polarised): 10 min on 16 vCPUs (Intel Xeon)."]}}